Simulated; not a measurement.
{"series": "Permittivity and gap: perovskite ATiO₃ with 1 Mg for Ti and 2 Nb for Ti in 8 formula units, in the lowest arrangement found, stress-free", "what_changes": "A", "about": "These values are gathered from the members' own records, and the series may have further members that aren't given here. A pair of members is compared in the methods that have both. The methods disagree on it if two put it in opposite orders, each by more than any stated margin, and it's otherwise too close to tell if one is within that margin. Signs are counted likewise. A percentage is null where the mean size is within the margin. Agreement between methods doesn't show that they're right.", "quantities": [{"quantity": "1000 over the mean static permittivity", "methods_and_checks": [{"for": ["Ba"], "about": "DFT in VASP at 0 K, in small ordered cells, from structures that the learned potential PET-MAD proposed. Each functional has its own relaxations. A ferroelectric cell's permittivity is that of one frozen domain. So a dopant or strain that makes it more polar can lower it here, and yet raise it at room temperature, by bringing the Curie point nearer. No such permittivity has a check against measurements. Of the checks against measurements that bear on such cells, r²SCAN+rVV10 passed 2 and missed 3, as the members' records say. It missed the check of changes with doping and alloying. A doped cell is one arrangement in one shape of cell, either of which can decide the sign of a change."}, {"for": ["Ca"], "about": "DFT in VASP at 0 K, in small ordered cells, from structures that the learned potential PET-MAD proposed. Each functional has its own relaxations. A ferroelectric cell's permittivity is that of one frozen domain. So a dopant or strain that makes it more polar can lower it here, and yet raise it at room temperature, by bringing the Curie point nearer. No such permittivity has a check against measurements. Of the checks against measurements that bear on such cells, r²SCAN+rVV10 passed 2 and missed 3, as the members' records say. It missed the check of changes with doping and alloying. A doped cell is one arrangement in one shape of cell, either of which can decide the sign of a change. Undoped CaTiO₃'s permittivity in r²SCAN+rVV10 is about 290 to 590 along its axes, against a measured 170 at room temperature (quoted by Železný and others)."}, {"for": ["Sr"], "about": "DFT in VASP at 0 K, in small ordered cells, from structures that the learned potential PET-MAD proposed. Each functional has its own relaxations. A ferroelectric cell's permittivity is that of one frozen domain. So a dopant or strain that makes it more polar can lower it here, and yet raise it at room temperature, by bringing the Curie point nearer. No such permittivity has a check against measurements. Of the checks against measurements that bear on such cells, r²SCAN+rVV10 passed 2 and missed 3, as the members' records say. It missed the check of changes with doping and alloying. A doped cell is one arrangement in one shape of cell, either of which can decide the sign of a change. Undoped SrTiO₃ is slightly ferroelectric here in r²SCAN+rVV10 and PBEsol, but not in the LDA, so a change that undoes this can raise its permittivity. The real crystal isn't polar even when cold, because of its ions' quantum motion, which is left out here."}]}, {"quantity": "the permittivity between fields of ±1 MV/cm along the most polarisable axis", "methods_and_checks": ["DFT in VASP at 0 K, in small ordered cells, from structures that the learned potential PET-MAD proposed. Each functional has its own relaxations. Of the checks against measurements that bear on such cells, r²SCAN+rVV10 passed none and missed 1, as the members' records say. A doped cell is one arrangement in one shape of cell, either of which can decide the sign of a change."], "agreement": {"margin": 4.3, "all methods": {"on_each_pair's_order": {"agree": 3, "disagree": 0}}}}, {"quantity": "the gap, in eV", "methods_and_checks": ["DFT in VASP at 0 K, in small ordered cells, from structures that the learned potential PET-MAD proposed. Each functional has its own relaxations, but for the hybrids and any G₀W₀, which are on the r²SCAN+rVV10 structures. Of the checks against measurements that bear on such cells, HSE06 passed 1 and missed none, as the members' records say. A doped cell is one arrangement in one shape of cell, either of which can decide the sign of a change."], "agreement": {"margin": 0.02, "all methods": {"on_each_pair's_order": {"agree": 2, "disagree": 0, "too_close_to_tell": 1}}}}]}